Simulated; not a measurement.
{"formula": "Mg3Pd12Au", "space_group": "P4/mmm", "property": "plasma frequency and Fermi velocity", "method": {"name": "r²SCAN", "program": "The DFT code and BoltzTraP2 26.3.1", "known_error": "In our tests on 28 metals, its plasma frequencies missed the measured ones by 13% in the median and were mostly too high, most of all in the magnets Fe and FeSn, at 1.7 and 2.6 times the measured."}, "notes": ["BoltzTraP2 interpolated the bands from 10008 irreducible k-points. The sums over the Fermi surface are at 300 K, without spin–orbit coupling. The plasma frequency is Drude's, unscreened. All electrons are taken to have one mean free path λ, which isn't calculated. Correlations that make electrons heavier are left out."], "values": {"plasma_frequency_eV": 4.93, "rms_fermi_velocity_1e5_m_per_s": 3.82, "resistivity_times_mean_free_path_1e-16_ohm_m2": 9.65, "lowest_plasma_frequency_eV": 4.73, "highest_plasma_frequency_eV": 5.03, "resistivity_times_mean_free_path_along_best_axis_1e-16_ohm_m2": 9.35, "resistivity_times_mean_free_path_along_worst_axis_1e-16_ohm_m2": 10.3}, "structure": {"cell": {"a": 3.93, "c": 15.799}, "sites": [["Mg", "1a", 0, 0, 0], ["Mg", "2g", 0, 0, 0.2489], ["Pd", "1c", 0.5, 0.5, 0], ["Pd", "1d", 0.5, 0.5, 0.5], ["Pd", "2h", 0.5, 0.5, 0.2483], ["Pd", "4i", 0, 0.5, 0.1244], ["Pd", "4i", 0, 0.5, 0.3723], ["Au", "1b", 0, 0, 0.5]], "relaxed_in": "r²SCAN", "starting_structure": "a calculated one from the Alexandria database"}, "ground_state": {"method": "r²SCAN", "program": "dft", "energy_above_hull_meV_per_atom": 17, "magnetic_order": "none"}, "notes_on_the_results": {"notes": ["The plasma frequency is 5.03 eV in the ab plane and 4.73 along c, with a root mean square of 4.93. On their own k-mesh, these sums have 0.97 states per eV and atom at the Fermi level.", "The resistivity times λ is 9.35 × 10⁻¹⁶ Ω m² in the ab plane and 10.3 along c, with a harmonic mean of 9.65."]}, "run_times": {"this_property": ["r²SCAN single point with band energies, 37 runs (16 atoms, 196 k-points): from 11 s (bands at 44 k-points) to 67 s (bands at 320 k-points) on 16 vCPUs, summing to 20 min.", "BoltzTraP2, band interpolation and Boltzmann transport, 5 runs (16 atoms): from 8 s (13 bands, 44 irreducible k-points) to 24 s (14 bands, 1,377 irreducible k-points) on 4 vCPUs (AMD EPYC), summing to 64 s.", "BoltzTraP2, band interpolation and Boltzmann transport, 2 runs (16 atoms, 14 bands): 82 s (3,750 irreducible k-points) and 10 min (10,008 irreducible k-points) on 32 vCPUs (AMD EPYC).", "Together these used 11 vCPU-hours."]}}